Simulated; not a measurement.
{"formula": "CaMnSb2", "space_group": "P4/nmm", "property": "surface energy and work function", "of": {"face": "(1 0 1)", "termination": "Sb, with MnSb at 0.62 Å beneath it as cut"}, "method": {"name": "r²SCAN+rVV10 on a slab", "program": "dft", "known_error": "In our r²SCAN tests on four faces of Fe and Ni, work functions were 0.25 to 1.0 eV too low, and Fe's mean surface energy matched measurement; other magnets' are untested."}, "notes": ["The slab was started in the crystal's magnetic order, and no other was tried at the face.", "The surface stress is rough: in our test on one face of a metal, it went from 0.8 to 1.9 N/m with the mesh and the thickness.", "The moments are sizes, for each element's outermost atoms, however deep those lie. Each is within a sphere whose radius is about 0.4 of its atom's shortest bond, so a change in that bond at the face changes the value by that alone.", "The slab is bare and stoichiometric. A learned potential (PET-OMat) chose its cut and starting positions, from which r²SCAN+rVV10 relaxed it. A reconstruction may have been missed, and no other thickness was tried.", "The values leave out spin–orbit coupling.", "The remaining notes are on the crystal's structure and ground state.", "r²SCAN+rVV10 can give a metal moments that are too large, or that the real one lacks, and can choose the wrong order."], "caution": "Some of these results are doubtful; see the notes after them.", "values": {"surface_energy_J_per_m2": 0.79, "work_function_eV": null, "tensile_surface_stress_averaged_over_directions_N_per_m": 0.4, "outer_atoms_move_out_from_slab_middle_A": {"Sb": 0.02}, "moment_within_spheres_of_topmost_atoms_μB": {"Mn": 4.13}, "their_moment_within_spheres_in_the_crystal_μB": {"Mn": 4.08}}, "structure": {"origin_choice": 2, "cell": {"a": 4.317, "c": 10.989}, "sites": [["Ca", "2c", 0.25, 0.25, 0.2741], ["Mn", "2a", 0.75, 0.25, 0], ["Sb", "2b", 0.75, 0.25, 0.5], ["Sb", "2c", 0.25, 0.25, 0.8457]], "relaxed_in": "r²SCAN+rVV10", "starting_structure": "a calculated one from the Materials Project", "slab": {"atoms": 24, "thickness_A": 12.1, "surface_cell": {"a": 4.32, "b": 11.81, "gamma": 90.0}}}, "ground_state": {"method": "r²SCAN+rVV10", "program": "dft", "energy_above_hull_meV_per_atom": 0, "magnetic_order": "antiferromagnetic"}, "notes_on_the_results": {"notes": ["The crystal has next to no gap, but the slab has one of 0.29 eV, and its Fermi level is taken at the middle of that. So its levels are unreliable, and aren't given as values.", "The cut breaks 11.8 Ca–Sb (3.29 to 3.32 Å), 3.9 Ca–Mn (3.71 Å), 3.9 Mn–Mn (3.05 Å), 3.9 Mn–Sb (2.74 Å) and 3.9 Sb–Sb (3.05 Å) bonds per nm², for the two new faces together."]}, "run_times": {"this_property": ["The learned potential PET-OMat, first guess at the structure, which DFT may not use (8 atoms): 11 s on 4 vCPUs (AMD EPYC).", "The learned potential PET-OMat, screening and relaxations of candidate slabs, 4 runs (at most 96 atoms): from 22 s (1 face) to 3.9 min (12 faces) on 16 vCPUs, summing to 6.3 min.", "r²SCAN+rVV10 relaxation in a fixed cell, 4 runs (spin-polarised, cell with vacuum): from 30 s (8 atoms, 81 k-points, 4 steps) to 4.0 min (24 atoms, 36 k-points, 9 steps) on 16 vCPUs (AMD EPYC), summing to 9.3 min.", "r²SCAN+rVV10 single point, 8 runs (spin-polarised): from 23 s (8 atoms, 169 k-points, cell with vacuum) to 2.0 min (24 atoms, 65 k-points, cell with vacuum) on 16 vCPUs (AMD EPYC), summing to 10 min.", "r²SCAN+rVV10 single point with band energies, 2 runs (24 atoms, 65 k-points, bands at 21 k-points, spin-polarised, cell with vacuum): 2.9 to 3.1 min each on 16 vCPUs (AMD EPYC).", "Together these used 8.6 vCPU-hours.", "These runs were for 4 cuts of its faces together."]}}